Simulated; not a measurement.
{"formula": "CaWSbO6", "space_group": "C2/c", "property": "Mössbauer parameters", "of": {"nucleus": "121Sb"}, "method": {"name": "r²SCAN", "program": "dft", "known_error": "In our tests its isomer shifts missed 16 measured ones by 0.5 mm/s on average, and its quadrupole couplings missed 83 measured ones of various elements, three of them Sb's, by 10% in the median."}, "notes": ["The parameters are for atoms at rest. Velocities are for the γ ray of 37.13 keV. They are calculated without the U, on the structure and in the magnetic order that r²SCAN+U gave. The coupling is eQVzz, for the ground level's tabulated quadrupole moment Q of −543 mb (Stone, IAEA, INDC(NDS)-0833, 2021).", "The hyperfine field rests on the calculated magnetic order, leaves out its orbital and dipolar parts, and isn't given as a value. At Sb in Pd₂MnSb it was 15% too large (Phys. Rev. C 13, OSTI 7362589).", "The isomer shift is against InSb, from the density at the nucleus by a straight line that is fitted to the measured shifts of 16 sites. In our tests that line put InSb itself at +0.47 mm/s, and not at zero. How well it ranks similar crystals hasn't been tested.", "Spin–orbit coupling is left out, which can move the gradients at and beside W and Sb. In our tests it moved some heavy elements' by next to nothing, and Bi's in Bi₂Se₃ by over half.", "The gradients are those of the magnetic state, whose order, uneven filling of the orbitals or slight distortion can give a site a gradient or an asymmetry that the structure's symmetry forbids.", "The remaining notes are on the crystal's structure and ground state.", "The gap in r²SCAN+U may be too narrow, but a U on Mo or W can also open a gap in a crystal that is really a metal.", "The magnetic orders were compared without spin–orbit coupling, which is strong on W, and can change which is lowest.", "r²SCAN+U can choose the wrong magnetic order, or give one to a crystal that really has none.", "A U can give moments to a compound with one d electron that really has none, as it does the metal SrVO₃, and VO₂, whose ions really pair.", "With a U, an order of the d orbitals can distort a crystal far more than it really does."], "caution": "The crystal's structure or ground state is in some doubt; see the notes after the results.", "values": {"sites": {"Sb": {"isomer_shift_mm_per_s": 6.19, "quadrupole_coupling_mm_per_s": 3.81, "Vzz_1e21_V_per_m2": -8.69, "asymmetry": 0.6, "Vzz_axis": "towards a neighbouring O", "contact_hyperfine_field_T": null}}}, "structure": {"cell": {"a": 5.225, "b": 9.323, "c": 9.883, "beta": 90.68}, "sites": [["Ca", "4a", 0, 0, 0], ["W", "4e", 0, 0.3355, 0.25], ["Sb", "4e", 0, 0.662, 0.25], ["O", "8f", 0.1256, 0.4966, 0.1405], ["O", "8f", 0.1848, 0.1818, 0.1416], ["O", "8f", 0.1886, 0.1883, 0.6435]], "relaxed_in": "r²SCAN+U (U = 3 eV on W)", "starting_structure": "a calculated one from the Alexandria database"}, "ground_state": {"method": "r²SCAN+U", "program": "dft", "energy_above_hull_meV_per_atom": 125, "magnetic_order": "antiferromagnetic"}, "notes_on_the_results": {"notes": ["At Sb the calculation gives a contact hyperfine field of size 77.4 T.", "By Löwdin's projections, Sb's valence shell holds 1.06 s and 1.73 p electrons, of which the p orbital along the axis of Vzz holds 0.58 electrons, and the two across it 0.57 each on average. These counts move charge from anions to cations, so they compare only between sites with like neighbours, and to about 0.03 electron. In our tests an imbalance of under 0.2 electron followed the gradient poorly. In a few test crystals an s electron was worth about −19 mm/s of shift, and a p electron +1.", "The remaining notes are on the crystal's structure and ground state.", "The crystal's relaxation began in space group P-31c with 18 atoms in the primitive cell, and didn't keep that symmetry.", "The electrons with a U may settle in several states, and this is the lowest that a search found in this cell."]}, "run_times": {"this_property": ["r²SCAN single point, 3 runs (36 atoms, spin-polarised): from 34 s (24 k-points) to 87 s (90 k-points) on 16 vCPUs (AMD EPYC), summing to 3.4 min.", "r²SCAN single point with electric field gradients (36 atoms, 90 k-points, spin-polarised): 65 s on 16 vCPUs (AMD EPYC).", "Together these used 71 vCPU-minutes."]}}